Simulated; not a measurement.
{"formula": "Pd5Pt4Au", "space_group": "P4/mmm", "property": "plasma frequency and Fermi velocity", "method": {"name": "r²SCAN", "program": "The DFT code and BoltzTraP2 26.3.1", "known_error": "In our tests on 28 metals, its plasma frequencies missed the measured ones by 13% in the median and were mostly too high, most of all in the magnets Fe and FeSn, at 1.7 and 2.6 times the measured."}, "notes": ["BoltzTraP2 interpolated the bands from 5880 irreducible k-points. The sums over the Fermi surface are at 300 K, without spin–orbit coupling. The plasma frequency is Drude's, unscreened. All electrons are taken to have one mean free path λ, which isn't calculated. Correlations that make electrons heavier are left out.", "These are the figures of the magnetic order that is given, and can change much with that order."], "caution": "The crystal's structure or ground state is in some doubt; see the notes after the results.", "structure": {"cell": {"a": 2.782, "c": 19.759}, "sites": [["Pd", "1a", 0, 0, 0], ["Pd", "2g", 0, 0, 0.1977], ["Pd", "2g", 0, 0, 0.3953], ["Pt", "2h", 0.5, 0.5, 0.0991], ["Pt", "2h", 0.5, 0.5, 0.2962], ["Au", "1d", 0.5, 0.5, 0.5]], "relaxed_in": "r²SCAN", "starting_structure": "a calculated one from the Alexandria database"}, "values": {"plasma_frequency_eV": 5.95, "rms_fermi_velocity_1e5_m_per_s": 3.95, "resistivity_times_mean_free_path_1e-16_ohm_m2": 7.03, "lowest_plasma_frequency_eV": 5.03, "highest_plasma_frequency_eV": 6.36, "resistivity_times_mean_free_path_along_best_axis_1e-16_ohm_m2": 5.85, "resistivity_times_mean_free_path_along_worst_axis_1e-16_ohm_m2": 11.7, "spin_polarisation_of_current_percent": 10}, "ground_state": {"method": "r²SCAN", "program": "dft", "energy_above_hull_meV_per_atom": 15, "magnetic_order": "ferromagnetic", "kind_of_order_is_decided_in_this_method": false}, "notes_on_the_results": {"notes": ["The plasma frequency is 6.36 eV in the ab plane and 5.03 along c, with a root mean square of 5.95.", "The resistivity times λ is 5.85 × 10⁻¹⁶ Ω m² in the ab plane and 11.7 along c, with a harmonic mean of 7.03.", "The mean plasma frequency is 4.41 eV for the majority spin and 4.00 eV for the minority spin, which add in squares. In these sums the two spins have 0.54 and 0.79 states per eV and atom, with root-mean-square velocities of 4.61 and 3.43 × 10⁵ m/s. With one relaxation time, the current's spin polarisation is 10%, in favour of the majority spin.", "The remaining notes are on the crystal's structure and ground state.", "The magnetic order is undecided, since the lowest states are too close to rank with confidence. DFT often gives a metal weak moments that the real one lacks, so this one's may not be real.", "The moments vanish in a run with spin–orbit coupling, so the magnetic order that is given may exist only without it."]}, "run_times": {"this_property": ["r²SCAN single point with band energies, 34 runs (10 atoms, 676 k-points, spin-polarised): from 21 s (bands at 77 k-points) to 47 s (bands at 320 k-points) on 16 vCPUs (AMD EPYC), summing to 17 min.", "BoltzTraP2, band interpolation and Boltzmann transport, 5 runs (10 atoms, 47 bands): from 33 s (77 irreducible k-points) to 90 s (2,275 irreducible k-points) on 4 vCPUs (AMD EPYC), summing to 4.1 min.", "BoltzTraP2, band interpolation and Boltzmann transport (10 atoms, 47 bands, 5,880 irreducible k-points): 4.9 min on 32 vCPUs (AMD EPYC).", "Together these used 7.5 vCPU-hours."]}}